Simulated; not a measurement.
{"material": "amorphous Si₃₁Ge₂₀Te₄₉", "nominal_atomic_percent": {"Ge": 20.0, "Si": 31.0, "Te": 49.0}, "how_its_cells_were_made": "A learned potential (a NEP) cooled 6 melts of about 100 atoms (starting temperature 1200 K) at 0.7 K/ps, under 0.3 GPa, and another, PET-MAD, annealed them. VASP, in r²SCAN+rVV10 without spin, then relaxed each glass's atoms and volume at 0 K. The melts were cooled under a load, which was chosen to bring six trial glasses near their measured densities. So fast a quench leaves more disorder than a real glass has, and the composition may really crystallise or unmix.", "cell": "Number 6 of 6. One cell's values scatter about the glass's.", "atoms_in_the_cell": {"Ge": 20, "Si": 31, "Te": 49}, "structure": {"method": "A learned potential's quench, last relaxed in r²SCAN+rVV10 by our DFT code.", "cubic_cell_side_angstrom": 14.636, "positions_angstrom": {"Ge": [[5.28, 13.17, 6.64], [1.88, 4.21, 2.31], [7.2, 6.97, 11.61], [8.16, 0.25, 8.8], [7.51, 14.4, 4.33], [8.84, 5.67, 4.8], [10.54, 13.48, 12.84], [2.72, 5.94, 4.98], [9.4, 0.71, 0.94], [8.46, 5.32, 8.62], [1.36, 9.09, 5.5], [7.62, 2.26, 4.41], [4.17, 4.56, 1.14], [2.98, 3.51, 11.44], [1.07, 11.22, 9.41], [8.41, 13.47, 2.2], [14.56, 3.07, 13.49], [5.07, 3.13, 9.87], [4.13, 11.56, 14.25], [9.31, 8.42, 0.39]], "Si": [[11.74, 11.28, 9.87], [1.23, 1.19, 14.27], [11.64, 2.42, 4.73], [14.26, 11.81, 12.86], [9.54, 3.42, 5.28], [13.79, 12.16, 10.57], [10.4, 11.47, 14.18], [12.7, 9.44, 7.05], [11.6, 0.65, 1.93], [8.91, 3.22, 7.51], [12.1, 7.34, 4.64], [5.26, 1.46, 13.56], [11.43, 7.4, 6.9], [12.5, 10.52, 13.74], [12.59, 0.15, 12.54], [1.27, 9.77, 0.59], [8.76, 0.33, 13.32], [14.15, 4.65, 6.47], [3.04, 1.48, 12.8], [9.09, 6.92, 6.87], [14.37, 13.97, 13.85], [5.86, 6.26, 1.72], [2.54, 12.19, 7.74], [6.02, 8.17, 4.99], [3.79, 12.3, 11.96], [6.58, 14.16, 13.3], [2.61, 10.42, 11.13], [1.13, 9.97, 12.89], [12.29, 8.6, 12.4], [4.72, 8.33, 1.62], [6.54, 6.05, 4.01]], "Te": [[13.04, 9.71, 4.56], [13.48, 9.4, 1.16], [13.94, 5.7, 4.16], [8.77, 2.03, 11.51], [10.52, 1.48, 8.33], [13.36, 14.62, 10.13], [0.04, 7.91, 11.92], [10.17, 7.11, 3.07], [12.0, 2.51, 13.22], [0.38, 5.14, 0.28], [3.94, 7.94, 6.4], [4.79, 10.98, 8.05], [1.72, 1.54, 2.06], [6.63, 2.12, 7.34], [13.28, 13.5, 1.44], [11.73, 11.72, 7.4], [7.7, 6.25, 14.55], [0.44, 3.74, 11.01], [7.81, 9.06, 6.59], [11.05, 8.89, 10.2], [6.11, 12.82, 11.18], [8.69, 3.0, 1.98], [9.76, 12.7, 10.5], [8.0, 13.1, 6.59], [2.23, 14.15, 11.39], [4.87, 9.1, 13.87], [13.77, 2.2, 6.09], [6.03, 13.01, 0.85], [11.14, 14.6, 4.35], [5.92, 9.93, 3.17], [5.89, 5.69, 9.24], [3.33, 14.6, 7.82], [6.35, 3.46, 12.34], [4.93, 4.3, 4.81], [4.94, 13.91, 4.19], [2.23, 7.93, 2.08], [12.2, 3.09, 2.31], [5.5, 2.2, 1.34], [9.5, 5.75, 10.97], [0.38, 8.93, 8.18], [3.92, 5.32, 13.2], [11.2, 6.83, 13.77], [10.0, 11.46, 2.09], [8.52, 10.19, 13.13], [1.81, 4.99, 7.37], [1.65, 11.76, 5.44], [12.34, 5.4, 8.12], [2.25, 11.98, 1.36], [3.87, 8.57, 10.16]]}}, "density": {"method": "The volume that VASP's r²SCAN+rVV10 gave after the learned potential's quench.", "known_error": "It was about 4% under the measured density in 32 chalcogenide glasses and films.", "g_per_cm3": 4.54}, "thermal_conductivity": {"method": "Calculated by the harmonic theory of Allen and Feldman, in r²SCAN+rVV10 without spin, by our plane-wave PAW DFT code. That relaxed the cell's atoms again at its volume, to 0.003 eV/Å, and found its force constants by perturbation theory, at 300 eV and Γ. They were interpolated to 4×4×4 wavevectors. The long-ranged forces of the Born charges are left out in this cell, and the levels there are smeared by 0.05 eV. A mode's diffusivity sums its couplings to the others by the heat flux, and we gave that sum's delta function a Gaussian's standard deviation of 0.39 meV, which is four spacings of the lower half of the modes. The modes have Bose–Einstein statistics, and the structure is frozen at every temperature. Anharmonicity, the long free paths of sound waves, any electrons' heat and a film's interfaces are left out.", "known_error": "It usually reads low, and it failed its check on changes. For about 35 chalcogenide glasses and films at room temperature, it gave a median of about 0.75 of the measured value, and 0.6 to 1.15 for eight in ten. Most bulk selenides read about 0.7, as did Ge₂Sb₂Te₅, the best-measured film, while one laboratory's films and two Te-rich glasses mostly read high. It followed the changes among bulk Ge–Ga–Se glasses, but among like tellurides it did worse than assuming none. Other temperatures are unchecked, and many such glasses soften or crystallise below 600 K.", "at_300_k_w_per_m_k": 0.138, "along_x_y_and_z_at_300_k_w_per_m_k": [0.164, 0.115, 0.135], "by_temperature_w_per_m_k": {"100 K": 0.124, "150 K": 0.131, "200 K": 0.135, "250 K": 0.137, "300 K": 0.138, "400 K": 0.139, "500 K": 0.14, "600 K": 0.14}, "notes_on_the_results": {"cautions": ["Its response to a field was very uneven, or off by over 10% by the program's estimate, so it was run again without the field."]}}, "run_times": ["r²SCAN+rVV10 relaxation, perturbation theory with a field and Allen–Feldman sums in our DFT code (100 atoms): 1,133 s on 16 vCPUs (AMD EPYC).", "r²SCAN+rVV10 relaxation, perturbation theory and Allen–Feldman sums in our DFT code (100 atoms): 833 s on 16 vCPUs (AMD EPYC)."]}